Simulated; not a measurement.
{"series": "dissociative adsorption, as the site changes (reaction: Al(CH₃)₃(g) → Al(CH₃)₂* + CH₃*; crystal: GaAs; face: (110); cover of the other sites: none)", "what_changes": "the site", "about": "These values are gathered from the members' own records, and the series may have further members that aren't given here. A pair of members is compared in the methods that have both. The methods disagree on it if two put it in opposite orders, each by more than any stated margin, and it's otherwise too close to tell if one is within that margin. Signs are counted likewise. A percentage is null where the mean size is within the margin. Agreement between methods doesn't show that they're right.", "quantities": [{"quantity": "the barrier from the lowest earlier minimum on the surface to the saddle, in eV", "methods_and_checks": ["Plane-wave PAW DFT on slabs in the DFT code, with no zero-point terms. A learned potential proposed the structures, r²SCAN+rVV10 converged them, and any other method is a single point on those. This sort of step missed our check against measurements. Against 3 measured activation energies of hydrides' and HCl's sticking on Si(001) and Ge(001), with zero-point terms added and the lowest of our mechanisms for each, r²SCAN+rVV10 was off by 0.33 eV on average (98% of their mean size), and too low in each. On the same structures the error was 0.26 eV (77%) in HSE06-D3(BJ), 0.21 eV (62%) in rev-vdW-DF2, 0.19 eV (57%) in RPBE. An apparent activation energy of sticking is only a rough measure of the saddle's energy from the gas. RPBE has no dispersion term, so can put a state that dispersion binds, as it does a large adsorbed molecule, far too high. The methods' agreement is therefore also counted without it."], "members": [{"member": "at two bonded surface atoms (bare Ga and bare As)", "note": "In its lowest product a fragment is also bonded to a further atom of the surface, and other members may have missed such a form.", "r²SCAN+rVV10": 0.25, "HSE06-D3(BJ)": 0.25, "rev-vdW-DF2": 0.24, "RPBE": 0.11, "ωB97M-V": 0.19}, {"member": "at two top atoms that face each other across a trough (bare Ga and bare As)", "r²SCAN+rVV10": 2.28, "HSE06-D3(BJ)": 2.41, "rev-vdW-DF2": 2.0, "RPBE": 2.04}], "agreement": {"margin": 0.03, "all methods but RPBE": {"on_each_member's_sign": {"agree": 2, "disagree": 0}, "on_each_pair's_order": {"agree": 1, "disagree": 0}}, "all methods": {"on_each_member's_sign": {"agree": 2, "disagree": 0}, "on_each_pair's_order": {"agree": 1, "disagree": 0}}, "HSE06-D3(BJ) against r²SCAN+rVV10": {"on_each_member's_sign": {"agree": 2, "disagree": 0}, "on_each_pair's_order": {"agree": 1, "disagree": 0}, "mean_difference": 0.065, "mean_absolute_difference_as_percent_of_the_mean_size": 5.1, "mean_absolute_difference_in_changes_between_members_as_percent_of_their_mean_size": 6.4}, "rev-vdW-DF2 against r²SCAN+rVV10": {"on_each_member's_sign": {"agree": 2, "disagree": 0}, "on_each_pair's_order": {"agree": 1, "disagree": 0}, "mean_difference": -0.145, "mean_absolute_difference_as_percent_of_the_mean_size": 11.5, "mean_absolute_difference_in_changes_between_members_as_percent_of_their_mean_size": 13.3}, "RPBE against r²SCAN+rVV10": {"on_each_member's_sign": {"agree": 2, "disagree": 0}, "on_each_pair's_order": {"agree": 1, "disagree": 0}, "mean_difference": -0.19, "mean_absolute_difference_as_percent_of_the_mean_size": 15.0, "mean_absolute_difference_in_changes_between_members_as_percent_of_their_mean_size": 4.9}}}, {"quantity": "the largest rise on the whole way from the reactants to the products, any desorption included, in eV", "methods_and_checks": ["Plane-wave PAW DFT on slabs in the DFT code, with no zero-point terms. A learned potential proposed the structures, r²SCAN+rVV10 converged them, and any other method is a single point on those. This sort of step missed our check against measurements. Against 3 measured activation energies of hydrides' and HCl's sticking on Si(001) and Ge(001), with zero-point terms added and the lowest of our mechanisms for each, r²SCAN+rVV10 was off by 0.33 eV on average (98% of their mean size), and too low in each. On the same structures the error was 0.26 eV (77%) in HSE06-D3(BJ), 0.21 eV (62%) in rev-vdW-DF2, 0.19 eV (57%) in RPBE. An apparent activation energy of sticking is only a rough measure of the saddle's energy from the gas. RPBE has no dispersion term, so can put a state that dispersion binds, as it does a large adsorbed molecule, far too high. The methods' agreement is therefore also counted without it."], "members": [{"member": "at two bonded surface atoms (bare Ga and bare As)", "note": "In its lowest product a fragment is also bonded to a further atom of the surface, and other members may have missed such a form.", "r²SCAN+rVV10": 0.25, "HSE06-D3(BJ)": 0.25, "rev-vdW-DF2": 0.24, "RPBE": 0.11, "ωB97M-V": 0.19}, {"member": "at two top atoms that face each other across a trough (bare Ga and bare As)", "r²SCAN+rVV10": 2.28, "HSE06-D3(BJ)": 2.41, "rev-vdW-DF2": 2.0, "RPBE": 2.04}], "agreement": {"margin": 0.03, "all methods but RPBE": {"on_each_member's_sign": {"agree": 2, "disagree": 0}, "on_each_pair's_order": {"agree": 1, "disagree": 0}}, "all methods": {"on_each_member's_sign": {"agree": 2, "disagree": 0}, "on_each_pair's_order": {"agree": 1, "disagree": 0}}, "HSE06-D3(BJ) against r²SCAN+rVV10": {"on_each_member's_sign": {"agree": 2, "disagree": 0}, "on_each_pair's_order": {"agree": 1, "disagree": 0}, "mean_difference": 0.065, "mean_absolute_difference_as_percent_of_the_mean_size": 5.1, "mean_absolute_difference_in_changes_between_members_as_percent_of_their_mean_size": 6.4}, "rev-vdW-DF2 against r²SCAN+rVV10": {"on_each_member's_sign": {"agree": 2, "disagree": 0}, "on_each_pair's_order": {"agree": 1, "disagree": 0}, "mean_difference": -0.145, "mean_absolute_difference_as_percent_of_the_mean_size": 11.5, "mean_absolute_difference_in_changes_between_members_as_percent_of_their_mean_size": 13.3}, "RPBE against r²SCAN+rVV10": {"on_each_member's_sign": {"agree": 2, "disagree": 0}, "on_each_pair's_order": {"agree": 1, "disagree": 0}, "mean_difference": -0.19, "mean_absolute_difference_as_percent_of_the_mean_size": 15.0, "mean_absolute_difference_in_changes_between_members_as_percent_of_their_mean_size": 4.9}}}, {"quantity": "the saddle's energy from the gas, in eV", "methods_and_checks": ["Plane-wave PAW DFT on slabs in the DFT code, with no zero-point terms. A learned potential proposed the structures, r²SCAN+rVV10 converged them, and any other method is a single point on those. This sort of step missed our check against measurements. Against 3 measured activation energies of hydrides' and HCl's sticking on Si(001) and Ge(001), with zero-point terms added and the lowest of our mechanisms for each, r²SCAN+rVV10 was off by 0.33 eV on average (98% of their mean size), and too low in each. On the same structures the error was 0.26 eV (77%) in HSE06-D3(BJ), 0.21 eV (62%) in rev-vdW-DF2, 0.19 eV (57%) in RPBE. An apparent activation energy of sticking is only a rough measure of the saddle's energy from the gas. RPBE has no dispersion term, so can put a state that dispersion binds, as it does a large adsorbed molecule, far too high. The methods' agreement is therefore also counted without it."], "members": [{"member": "at two bonded surface atoms (bare Ga and bare As)", "note": "In its lowest product a fragment is also bonded to a further atom of the surface, and other members may have missed such a form.", "r²SCAN+rVV10": -0.98, "HSE06-D3(BJ)": -1.17, "rev-vdW-DF2": -0.69, "RPBE": 0.11, "ωB97M-V": -1.03}, {"member": "at two top atoms that face each other across a trough (bare Ga and bare As)", "r²SCAN+rVV10": 1.05, "HSE06-D3(BJ)": 0.99, "rev-vdW-DF2": 1.06, "RPBE": 2.04}], "agreement": {"margin": 0.03, "all methods but RPBE": {"on_each_member's_sign": {"agree": 2, "disagree": 0}, "on_each_pair's_order": {"agree": 1, "disagree": 0}}, "all methods": {"on_each_member's_sign": {"agree": 1, "disagree": 1}, "on_each_pair's_order": {"agree": 1, "disagree": 0}}, "HSE06-D3(BJ) against r²SCAN+rVV10": {"on_each_member's_sign": {"agree": 2, "disagree": 0}, "on_each_pair's_order": {"agree": 1, "disagree": 0}, "mean_difference": -0.125, "mean_absolute_difference_as_percent_of_the_mean_size": 12.3, "mean_absolute_difference_in_changes_between_members_as_percent_of_their_mean_size": 6.4}, "rev-vdW-DF2 against r²SCAN+rVV10": {"on_each_member's_sign": {"agree": 2, "disagree": 0}, "on_each_pair's_order": {"agree": 1, "disagree": 0}, "mean_difference": 0.15, "mean_absolute_difference_as_percent_of_the_mean_size": 14.8, "mean_absolute_difference_in_changes_between_members_as_percent_of_their_mean_size": 13.8}, "RPBE against r²SCAN+rVV10": {"on_each_member's_sign": {"agree": 1, "disagree": 1}, "on_each_pair's_order": {"agree": 1, "disagree": 0}, "mean_difference": 1.04, "mean_absolute_difference_as_percent_of_the_mean_size": 102.5, "mean_absolute_difference_in_changes_between_members_as_percent_of_their_mean_size": 4.9}}}, {"quantity": "the adsorption energy, in eV", "methods_and_checks": ["Plane-wave PAW DFT on slabs in the DFT code, with no zero-point terms. A learned potential proposed the structures, r²SCAN+rVV10 converged them, and any other method is a single point on those. This sort of step missed our check against measurements. Against 3 measured activation energies of hydrides' and HCl's sticking on Si(001) and Ge(001), with zero-point terms added and the lowest of our mechanisms for each, r²SCAN+rVV10 was off by 0.33 eV on average (98% of their mean size), and too low in each. On the same structures the error was 0.26 eV (77%) in HSE06-D3(BJ), 0.21 eV (62%) in rev-vdW-DF2, 0.19 eV (57%) in RPBE. An apparent activation energy of sticking is only a rough measure of the saddle's energy from the gas. RPBE has no dispersion term, so can put a state that dispersion binds, as it does a large adsorbed molecule, far too high. The methods' agreement is therefore also counted without it."], "members": [{"member": "at two bonded surface atoms (bare Ga and bare As)", "note": "In its lowest product a fragment is also bonded to a further atom of the surface, and other members may have missed such a form.", "r²SCAN+rVV10": -1.23, "HSE06-D3(BJ)": -1.42, "rev-vdW-DF2": -0.94, "RPBE": 0.0, "ωB97M-V": -1.22}, {"member": "at two top atoms that face each other across a trough (bare Ga and bare As)", "r²SCAN+rVV10": -1.23, "HSE06-D3(BJ)": -1.42, "rev-vdW-DF2": -0.94, "RPBE": 0.01}], "agreement": {"margin": 0.03, "all methods but RPBE": {"on_each_member's_sign": {"agree": 2, "disagree": 0}, "on_each_pair's_order": {"agree": 0, "disagree": 0, "too_close_to_tell": 1}}, "all methods": {"on_each_member's_sign": {"agree": 0, "disagree": 0, "too_close_to_tell": 2}, "on_each_pair's_order": {"agree": 0, "disagree": 0, "too_close_to_tell": 1}}, "HSE06-D3(BJ) against r²SCAN+rVV10": {"on_each_member's_sign": {"agree": 2, "disagree": 0}, "on_each_pair's_order": {"agree": 0, "disagree": 0, "too_close_to_tell": 1}, "mean_difference": -0.19, "mean_absolute_difference_as_percent_of_the_mean_size": 15.4, "mean_absolute_difference_in_changes_between_members_as_percent_of_their_mean_size": null}, "rev-vdW-DF2 against r²SCAN+rVV10": {"on_each_member's_sign": {"agree": 2, "disagree": 0}, "on_each_pair's_order": {"agree": 0, "disagree": 0, "too_close_to_tell": 1}, "mean_difference": 0.29, "mean_absolute_difference_as_percent_of_the_mean_size": 23.6, "mean_absolute_difference_in_changes_between_members_as_percent_of_their_mean_size": null}, "RPBE against r²SCAN+rVV10": {"on_each_member's_sign": {"agree": 0, "disagree": 0, "too_close_to_tell": 2}, "on_each_pair's_order": {"agree": 0, "disagree": 0, "too_close_to_tell": 1}, "mean_difference": 1.23, "mean_absolute_difference_as_percent_of_the_mean_size": 100.4, "mean_absolute_difference_in_changes_between_members_as_percent_of_their_mean_size": null}}}, {"quantity": "the reaction energy, in eV", "methods_and_checks": ["Plane-wave PAW DFT on slabs in the DFT code, with no zero-point terms. A learned potential proposed the structures, r²SCAN+rVV10 converged them, and any other method is a single point on those. This sort of step missed our check against measurements. Against 3 measured activation energies of hydrides' and HCl's sticking on Si(001) and Ge(001), with zero-point terms added and the lowest of our mechanisms for each, r²SCAN+rVV10 was off by 0.33 eV on average (98% of their mean size), and too low in each. On the same structures the error was 0.26 eV (77%) in HSE06-D3(BJ), 0.21 eV (62%) in rev-vdW-DF2, 0.19 eV (57%) in RPBE. An apparent activation energy of sticking is only a rough measure of the saddle's energy from the gas. RPBE has no dispersion term, so can put a state that dispersion binds, as it does a large adsorbed molecule, far too high. The methods' agreement is therefore also counted without it."], "members": [{"member": "at two bonded surface atoms (bare Ga and bare As)", "note": "In its lowest product a fragment is also bonded to a further atom of the surface, and other members may have missed such a form.", "r²SCAN+rVV10": -1.42, "HSE06-D3(BJ)": -1.66, "rev-vdW-DF2": -1.13, "RPBE": -0.27, "ωB97M-V": -1.41}, {"member": "at two top atoms that face each other across a trough (bare Ga and bare As)", "r²SCAN+rVV10": -0.01, "HSE06-D3(BJ)": -0.19, "rev-vdW-DF2": 0.09, "RPBE": 0.96}], "agreement": {"margin": 0.03, "all methods but RPBE": {"on_each_member's_sign": {"agree": 1, "disagree": 1}, "on_each_pair's_order": {"agree": 1, "disagree": 0}}, "all methods": {"on_each_member's_sign": {"agree": 1, "disagree": 1}, "on_each_pair's_order": {"agree": 1, "disagree": 0}}, "HSE06-D3(BJ) against r²SCAN+rVV10": {"on_each_member's_sign": {"agree": 1, "disagree": 0, "too_close_to_tell": 1}, "on_each_pair's_order": {"agree": 1, "disagree": 0}, "mean_difference": -0.21, "mean_absolute_difference_as_percent_of_the_mean_size": 29.4, "mean_absolute_difference_in_changes_between_members_as_percent_of_their_mean_size": 4.3}, "rev-vdW-DF2 against r²SCAN+rVV10": {"on_each_member's_sign": {"agree": 1, "disagree": 0, "too_close_to_tell": 1}, "on_each_pair's_order": {"agree": 1, "disagree": 0}, "mean_difference": 0.195, "mean_absolute_difference_as_percent_of_the_mean_size": 27.3, "mean_absolute_difference_in_changes_between_members_as_percent_of_their_mean_size": 13.5}, "RPBE against r²SCAN+rVV10": {"on_each_member's_sign": {"agree": 1, "disagree": 0, "too_close_to_tell": 1}, "on_each_pair's_order": {"agree": 1, "disagree": 0}, "mean_difference": 1.06, "mean_absolute_difference_as_percent_of_the_mean_size": 148.3, "mean_absolute_difference_in_changes_between_members_as_percent_of_their_mean_size": 12.8}}}]}